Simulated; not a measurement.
{"formula": "IrH2Cl6", "space_group": "C2/c", "property": "refractive index and optical absorption", "method": {"name": "r²SCAN+rVV10 by independent particles, moved to HSE06's gap, without excitons, local fields, phonons or spin–orbit coupling", "program": "dft", "known_error": "We have no test on magnets, and in our tests on 54 other crystals with direct gaps over 1.2 eV, it missed the refractive index measured below the gap by 3% on average."}, "notes": ["Spin–orbit coupling, which is left out, may change the gap and this spectrum.", "The onsets share the error of HSE06's gap. In our one test on a magnet of a 4d or 5d metal HSE06's gap was about 2 eV wider than the measured one, and in 44 magnetic insulators of 3d metals it missed by 0.7 eV on average.", "Coordinates of k are in the reciprocal axes of the conventional cell.", "The remaining notes are on the crystal's structure and ground state.", "Without a U, the gap in r²SCAN+rVV10 of a compound with moments on an open d shell can be several times too narrow.", "The magnetic orders were compared without spin–orbit coupling, which is strong on Ir, and can change which is lowest.", "r²SCAN+rVV10 can choose the wrong magnetic order, or give one to a crystal that really has none."], "caution": "Some of these results are doubtful; see the notes after them.", "values": {"refractive_index_at_long_wavelengths": 2.09, "electronic_permittivity": 4.35, "refractive_index_at_589_nm": 2.13, "refractive_index_at_589_nm_by_polarisation": {"at 36° from c": 1.82, "along b": 2.0, "at 28° from a": 2.5}, "birefringence_at_long_wavelengths": 0.237, "birefringence_at_589_nm": 0.673, "abbe_number": null, "onset_of_direct_absorption_at_1_per_μm_eV": 1.44, "onset_above_band_gap_eV": 0.06, "onset_of_direct_absorption_at_10_per_μm_eV": 2.32, "direct_absorption_at_589_nm_per_μm": 0.3, "efficiency_of_an_ideal_solar_cell_0.5_μm_thick_by_direct_absorption_percent": 29.3}, "structure": {"cell": {"a": 12.136, "b": 10.62, "c": 6.023, "beta": 97.65}, "sites": [["Ir", "4e", 0, 0.0853, 0.25], ["H", "8f", 0.1225, 0.4763, 0.789], ["Cl", "8f", 0.105, 0.078, 0.6085], ["Cl", "8f", 0.1153, 0.2299, 0.1303], ["Cl", "8f", 0.1307, 0.4101, 0.6103]], "relaxed_in": "r²SCAN+rVV10", "starting_structure": "a calculated one from the Alexandria database"}, "ground_state": {"method": "r²SCAN+rVV10", "program": "dft", "energy_above_hull_meV_per_atom": 21, "magnetic_order": "antiferromagnetic"}, "notes_on_the_results": {"notes": ["Every transition is moved up by 1.01 eV, which makes the least direct gap 1.39 eV, as in HSE06. That is also its band gap.", "The transition across r²SCAN+rVV10's least direct gap, at the zone-boundary point k = (1, 0, 0), is forbidden or nearly so: its Kane energy 2|p|²/m is under 0.01 eV. No transition at that point up to 3.0 eV higher has a mean Kane energy of 1 eV.", "Some polarisation reaches 1 per μm at 1.41 eV, and at 1.52 eV all of them do, a spread of 0.11 eV. The first polarisation lies at 18° from c and the last along a, 64° apart.", "Up to 8 eV, the mean ε₂, smoothed by 0.1 eV, has 6 peaks, of which the lowest in energy and the most prominent are 1.3 at 1.9 eV, 2.3 at 2.7 eV, 5.9 at 6.4 eV and 3.0 at 7.5 eV.", "Light of 589 nm lies above the direct gap, so the index there is the real part of a complex one, which we haven't tested and which can change fast with the wavelength. The mean index rises by 0.0744 from 656 to 486 nm, for an Abbe number of 15.4, which doesn't count, since the crystal absorbs at or near those wavelengths.", "Sunlight (AM1.5G) offers 33.4 mA/cm² above the band gap of 1.39 eV, of which a film 500 nm thick on a mirror, with no reflection at its front, absorbs 29.3. With only the radiative loss of a perfect absorber with that gap, a film's efficiency would be 29.3%. That is as uncertain as the absorption near the edge.", "The shift exceeds the gap that it corrects, so the strength of the absorption near the edge is uncertain. Where that absorption is strong, the index is uncertain too, even at long wavelengths. In a magnet one shift for all transitions is crude, and those within an ion's own shell, which colour many such crystals, are missing. Local fields would lower the index and the absorption most for light polarised perpendicular to its chains. If p, d or f levels of Ir form a band edge, spin–orbit coupling mixes them, which can brighten a weak or forbidden transition, though not one that parity forbids, and can shrink the spread between polarisations."]}, "run_times": {"this_property": ["HSE06 single point with band energies (18 atoms, 24 k-points, bands at 4 k-points, spin-polarised): 1.7 min on 16 vCPUs (Intel Xeon).", "r²SCAN+rVV10 single point with independent-particle optics (18 atoms, 108 k-points, 144 bands, k·p interpolation between the k-points, spin-polarised): 1.9 min on 16 vCPUs (Intel Xeon).", "r²SCAN+rVV10 single point with independent-particle optics (18 atoms, 108 k-points, 1 k-point for the optics, 33 empty bands, spin-polarised): 1.8 min on 16 vCPUs (Intel Xeon).", "Together these used 86 vCPU-minutes."]}}